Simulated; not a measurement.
{"formula": "La2MoO6", "space_group": "C2/c", "property": "band gap", "method": {"name": "HSE06, without phonons or spin–orbit coupling, but for the values that name the coupling", "program": "dft", "known_error": "In our tests on 25 oxides of early transition metals to which it gave 2 to 4 eV, HSE06 missed the measured gap, mostly an edge of absorption, by 0.4 eV on average, and was usually too wide."}, "notes": ["Coordinates of k are in the reciprocal axes of the conventional cell."], "structure": {"cell": {"a": 17.03, "b": 11.637, "c": 5.641, "beta": 107.99}, "sites": [["La", "4e", 0, 0.1132, 0.25], ["La", "4e", 0, 0.6324, 0.25], ["La", "8f", 0.1722, 0.1166, 0.8853], ["Mo", "8f", 0.1533, 0.3561, 0.4414], ["O", "8f", 0.0753, 0.2402, 0.5894], ["O", "8f", 0.0823, 0.4619, 0.4818], ["O", "8f", 0.0932, 0.0144, 0.0785], ["O", "8f", 0.1075, 0.2784, 0.1528], ["O", "8f", 0.2262, 0.2987, 0.7243], ["O", "8f", 0.2284, 0.4432, 0.3626]], "relaxed_in": "r²SCAN", "starting_structure": "a guess, made by putting other elements into another crystal's structure, and relaxing or resizing it with learned potentials"}, "values": {"band_gap_eV": 3.73, "gap_type": "indirect", "valence_top_at": "Γ", "conduction_bottom_at": "zone-boundary point k = (0.5, 0.5, −0.5)", "least_direct_gap_eV": 3.77, "least_direct_gap_at": "zone-boundary point k = (1, 0, 0)", "band_gap_with_spin_orbit_eV": 3.72}, "measured": ["Measured on La2MoO6 (I-42m): band gap 3.65 eV (powder, absorption edge from reflection spectrum)."], "ground_state": {"method": "r²SCAN", "program": "dft", "energy_above_hull_meV_per_atom": 0, "band_gap_eV": 2.74, "magnetic_order": "none"}, "notes_on_the_results": {"notes": ["The gap with spin–orbit coupling is HSE06's, less the 0.01 eV that the coupling takes from the gap in r²SCAN on this structure."]}, "run_times": {"this_property": ["HSE06 single point with band energies (36 atoms, 24 k-points, bands at 5 k-points): 64 s on 32 vCPUs (AMD EPYC).", "r²SCAN+SOC single point with band energies (36 atoms, 24 k-points, with a search for the band edges over many further k-points): 56 s on 16 vCPUs (AMD EPYC).", "Together these used 49 vCPU-minutes.", "Of these, the runs added for a study of the band edges with spin–orbit coupling (methods run: r²SCAN+SOC) used 15 vCPU-minutes.", "A calculation may also rest on runs that weren't added for it."]}}